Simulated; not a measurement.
{"step": "Ta(NH2)Cp(CO)2* → Ta(NH2)Cp(CO)* + CO*", "abbreviations": {"Cp": "cyclopentadienyl, C5H5"}, "face": "ε-TaN(10-11)", "about": "Part of a network of reactions for the thermal atomic layer deposition of TaN on itself. The slab was cut from the crystal at rev-vdW-DF2's lattice (a = 5.210, c = 2.913 Å), and is 9.2 Å thick, with its lowest 58% of atoms held and N outermost. In rev-vdW-DF2 it had the lowest surface energy of 12 endings with the film's own formula, of 4 low-index faces that aren't polar, each in its smallest cell. In rev-vdW-DF2's tests of this slab with Cl, CO and an adatom, a finer k-mesh than the energies' moved an energy of adsorption by up to 0.02 eV (0.7%), a wider cell (where the site was the same) by 0.006 eV (0.3%), and more held layers by 0.03 eV (1.1%), where the percentages are of those energies' mean size. Vibrations are taken on a rigid slab, so by the reduced mass the stretch of a bond to one of its N, other than H's, can be a quarter or more too low. The film is taken to be this form of the crystal, though it may grow in another, or be amorphous.", "method": "Plane-wave PAW DFT in our DFT code. rev-vdW-DF2 made the structures and vibrations, from starts that learned potentials proposed, and r²SCAN+rVV10, optB88-vdW and RPBE are single points on those structures. optB88-vdW is close kin to rev-vdW-DF2, so their agreement shows little, and RPBE has no dispersion, so it binds large fragments too weakly. A star marks what is adsorbed. Each fragment is alone in its cell on a clean face, where a film that grows is crowded and rough. Energies are electronic, with no zero-point energy unless they say so. The slab is Ta84N84, with its lowest 98 atoms held, in a cell of 1.96 nm² by 27.5 Å, with a dipole correction. Its k-mesh is 2×2 shifted for structures and 2×2 shifted for energies, which are extrapolated from a Gaussian smearing of 0.2 eV. Each energy had a search for lower electronic states. rev-vdW-DF2's also tested for a magnet, and the other methods have spin only where it found one. Wavenumbers are with the slab held still, so by the reduced mass the stretch of a bond to one of its atoms is too low, by up to about half where that atom is much the lighter. Reactants and products are each at their lowest found, and apart, from runs that aren't among those timed here. Atoms count as bonded within 1.22 times the sum of their covalent radii plus 0.1 Å, and hollows of different stacking aren't told apart.", "search": "The learned potential PET-MAD began 18 scans and 40 guesses with the bonds half made, and refined the lowest, which it also tried at 24 other places. Another learned potential climbed from 32 copies of the lowest tops. DFT tried 3 of the lowest paths, and a lower one may exist. Moves between sites and conformers are taken to be faster than the step. One calculator jumped between all these structures, which is the likely cause of any warning on its trajectory's energy.", "known_errors": ["Against 15 barriers of small molecules on Ru, Rh, Ir and NiAl, derived from measurements (three are those of functionals that match molecular beams, one of them RPBE), the mean absolute error was 0.41 eV (46% of the mean size) in rev-vdW-DF2, 0.50 (55%) in r²SCAN+rVV10, 0.35 (39%) in optB88-vdW and 0.16 (18%) in RPBE. On average rev-vdW-DF2 put the 7 from the gas 0.56 eV (77%) too low, the 5 splittings on the surface 0.29 eV (31%) too low and the 3 recombinations 0.28 eV (22%) too high. In rev-vdW-DF2, 29 differences between them of over 0.2 eV (0.87 on average) were 58% off, and 86% had the right sign. So rev-vdW-DF2 missed our pass mark (0.2 eV and 25%, with differences under 50% off and 85% right in sign). RPBE met it. Trends between faces are barely tested. No measured case had a halogen, a precursor or a large ligand, or was on Mo or a silicide.", "In all 26 whole reactions that were checked against tabulated enthalpies (of metal halides, carbonyls and RuO₄), all four methods put the way from the gaseous precursor to the film too far uphill, by a mean 1.6 to 1.9 eV a molecule (47% to 57% of the mean size). Their spread doesn't show this error, and how it's shared among the steps is unknown.", "A random 162 steps were searched again on PET-MAD alone, about three times as hard and from another seed. In rev-vdW-DF2 its top was over 0.1 eV lower (about 14% of a typical barrier) in 24, and that much higher in 11. Only 10 of the lower ones were converged saddles that lead to the products, and those were at most 0.5 eV lower.", "As a test of the program alone, VASP made r²SCAN+rVV10 single points on the same structures for 1099 steps of smaller fragments without spin. Its barriers differed from our DFT code's by a mean 0.004 eV (0.6% of their mean size), and by at most 0.03."], "outcome": "The top is a saddle that was converged on DFT's forces, with a negative curvature along its mode. DFT relaxations from its two sides gave the structures before and after it. Those could stop at 0.05 eV/Å, so either may be a shelf and no true minimum.", "top_above_the_reactants_eV": {"rev-vdW-DF2": 0.34, "r²SCAN+rVV10": 0.42, "optB88-vdW": 0.32, "RPBE": 0.31, "range": "0.11 eV, 32% of their mean size (0.10 eV without RPBE)"}, "reaction_energy_eV": {"rev-vdW-DF2": -0.56, "r²SCAN+rVV10": -0.55, "optB88-vdW": -0.52, "RPBE": -0.52, "range": "0.04 eV, 7% of their mean size (0.04 eV without RPBE)", "signs": "agree"}, "rates": {"about": "By transition-state theory, at kT/h over the highest in free energy of the top and the two sides, with no tunnelling, diffusion or count of equivalent paths. Where two fragments meet, a constant is per site, and is to be multiplied by both coverages. The adsorbate's atoms vibrate harmonically on a rigid slab, with imaginary modes and those under 50 cm⁻¹ raised to that, which understates the entropy of what is loosely bound.", "°C": [200, 300, 400], "forward": {"rev-vdW-DF2_zero_point_change_to_the_top_eV": -0.03, "rev-vdW-DF2_prefactor_over_the_top_at_300_°C_per_s": "6.0e+12", "log10_rate_constant_per_s": {"rev-vdW-DF2": [9.4, 10.1, 10.5], "r²SCAN+rVV10": [8.6, 9.3, 9.9], "optB88-vdW": [9.6, 10.2, 10.6], "RPBE": [9.7, 10.3, 10.7], "range": [1.1, 1.0, 0.8], "range_without_RPBE": [1.0, 0.9, 0.7]}}, "backward": {"rev-vdW-DF2_zero_point_change_to_the_top_eV": -0.03, "rev-vdW-DF2_prefactor_over_the_top_at_300_°C_per_s": "1.5e+13", "log10_rate_constant_per_s": {"rev-vdW-DF2": [3.9, 5.6, 6.8], "r²SCAN+rVV10": [3.2, 4.9, 6.2], "optB88-vdW": [4.5, 6.0, 7.1], "RPBE": [4.6, 6.1, 7.2], "range": [1.4, 1.2, 1.0], "range_without_RPBE": [1.3, 1.1, 0.9]}}}, "in_rev-vdW-DF2": {"apart": {"Ta(NH2)Cp(CO)2*": "Ta to 2 N and 3 Ta; C to 2 Ta (×2); O to 1 Ta; O to 2 Ta; N to 1 Ta", "Ta(NH2)Cp(CO)*": "Ta to 2 N and 4 Ta; C to 2 Ta; O to 1 Ta; N to 1 Ta", "CO*": "C to 3 Ta; O to 2 Ta"}, "along_the_path": {"before": {"eV_against_the_top_on_the_structures_mesh": -0.34, "parting_Ta1–C12_Å": 2.79, "bonded": "Ta to 2 N and 3 Ta; C to 2 Ta (×2); O to 1 Ta; O to 2 Ta; N to 1 Ta"}, "top": {"eV_against_the_top_on_the_structures_mesh": 0.0, "parting_Ta1–C12_Å": 3.35, "bonded": "Ta to 2 N and 3 Ta; C to 3 Ta; O to 1 Ta; C to 2 Ta; O to 2 Ta; N to 1 Ta"}, "after": {"eV_against_the_top_on_the_structures_mesh": -0.29, "parting_Ta1–C12_Å": 4.19, "bonded": "Ta to 2 N and 4 Ta; C to 2 Ta (×2); O to 1 Ta; O to 2 Ta; N to 1 Ta"}}, "at_the_top": {"bonds_to_the_slab_Å": {"Ta1–N(s)": [2.06, 2.4], "Ta1–Ta(s)": [3.07, 3.09, 3.09], "C12–Ta(s)": [2.1, 2.28, 2.48], "O13–Ta(s)": [2.16], "C14–Ta(s)": [2.18, 2.42], "O15–Ta(s)": [2.15, 2.24], "N16–Ta(s)": [2.28]}, "own_bonds_Å": {"Ta1–C2": 2.48, "Ta1–C4": 2.49, "C2–C4": 1.41, "Ta1–C6": 2.46, "C4–C6": 1.43, "Ta1–C8": 2.46, "C6–C8": 1.41, "Ta1–C10": 2.43, "C2–C10": 1.43, "C8–C10": 1.42, "C12–O13": 1.32, "Ta1–C14": 1.99, "C14–O15": 1.35, "Ta1–N16": 2.25}, "bader_charge_e": -1.72, "bader_charges_e": {"Ta1": 2.06, "C2": -0.12, "C4": -0.13, "C6": -0.15, "C8": -0.11, "C10": -0.15, "C12": -0.27, "O13": -1.08, "C14": -0.42, "O15": -1.13, "N16": -1.23}, "work_function_eV": {"clean": 4.27, "with_it": 4.0}, "d_band_centre_of_the_bonded_atoms_when_clean_eV": 0.95, "largest_move_of_a_slab_atom_Å": 0.17, "wavenumbers_cm-1": "132i 58 73 78 115 127 162 169 206 242 259 273 281 285 347 358 418 427 440 497 515 581 594 596 613 777 805 815 820 833 835 874 903 905 1000 1018 1057 1058 1127 1163 1168 1250 1362 1366 1423 1437 1502 3129 3135 3144 3158 3163 3308 3404", "structure_Å": "Ta1 0.00 0.00 1.30; C2 -0.81 -1.62 2.99; H3 -1.44 -2.44 2.67; C4 -1.27 -0.35 3.41; H5 -2.31 -0.05 3.45; C6 -0.13 0.45 3.72; H7 -0.14 1.48 4.06; C8 1.03 -0.33 3.50; H9 2.06 0.00 3.64; C10 0.62 -1.60 3.02; H11 1.27 -2.42 2.73; C12 -3.03 -1.22 0.53; O13 -3.70 -0.61 1.49; C14 1.89 0.40 0.83; O15 2.99 1.18 0.68; N16 -1.36 1.79 1.37; H17 -0.94 2.57 1.89; H18 -2.24 1.58 1.86; Ta(s) -1.59 -0.85 -1.21; Ta(s) 1.74 -1.32 -0.86; N(s) -0.48 0.95 -0.85; Ta(s) 1.43 2.05 -0.52; N(s) -0.07 -1.67 0.09; Ta(s) -3.94 -3.12 -0.78; Ta(s) -4.31 0.12 -0.45; Ta(s) 4.18 1.04 -1.22; Ta(s) -1.95 2.39 -0.74"}}, "notes": ["Whatever has over nine atoms other than H is in a wider cell than the rest. Each energy is taken against its own cell's clean slab."], "run_times": ["a search for a fragment's poses with the learned potential PET-MAD (186 atoms): 2,661 s on 16 vCPUs (Intel Xeon).", "a search for a step's saddles with the learned potential PET-MAD (186 atoms): 2,640 s on 16 vCPUs (Intel Xeon).", "rev-vdW-DF2 search for a saddle and its ends in our DFT code, with the learned potential PET-MAD choosing the steps, 2 runs (186 atoms): 3,250 to 4,692 s each on 16 vCPUs (AMD EPYC, Intel Xeon).", "rev-vdW-DF2 relaxation of a slab in our DFT code (168 atoms): 202 s on 16 vCPUs (Intel Xeon).", "a run of our DFT code that needed more memory, 2 runs (168 to 186 atoms): 312 to 542 s each on 16 vCPUs (AMD EPYC, Intel Xeon).", "rev-vdW-DF2 single point on a slab in our DFT code, with a search for lower electronic states, 2 runs (168 to 186 atoms): 890 to 1,877 s each on 32 vCPUs (AMD EPYC, Intel Xeon).", "r²SCAN+rVV10 single point on a slab in our DFT code, with a search for lower electronic states, 2 runs (168 to 186 atoms): 572 to 1,000 s each on 16 vCPUs (AMD EPYC, Intel Xeon).", "optB88-vdW single point on a slab in our DFT code, with a search for lower electronic states, 2 runs (168 to 186 atoms): 251 to 496 s each on 16 vCPUs (AMD EPYC, Intel Xeon).", "RPBE single point on a slab in our DFT code, with a search for lower electronic states, 2 runs (168 to 186 atoms): 236 to 431 s each on 16 vCPUs (AMD EPYC, Intel Xeon).", "rev-vdW-DF2 single point on a slab in our DFT code, with a search for lower electronic states (168 atoms): 192 s on 16 vCPUs (AMD EPYC).", "searches for saddles and their ends with a learned potential, and not DFT (186 atoms): 46 s on one shared H100.", "rev-vdW-DF2 force constants of an adsorbate by finite differences in our DFT code, 3 runs (186 atoms): 4,025 to 12,516 s each on 16 vCPUs (Intel Xeon)."]}